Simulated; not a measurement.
{"formula": "Ta2Rh3Pd3", "space_group": "Pmmm", "property": "orbital make-up of the electronic states", "method": {"name": "r²SCAN, with Löwdin's projections of the states", "program": "our DFT code", "known_error": "In our tests on 61 crystals, our DFT code and VASP agreed within 0.05 eV on a centre and 1 point on a share nine times in ten, but another choice of orbitals often changes a share by 10 to 60% of itself, and typically moves a centre by 0.1 eV, or by 0.3 for an early metal's d and 0.7 for a metal's p."}, "notes": ["Our DFT code projects the states on free atoms' orbitals, made orthogonal by Löwdin's method, and our own script averages over energy, so counts and shares are approximate.", "A shell's centre is the mean energy of the middle 80% of its filled states, over all its element's atoms, and its marks are the means around their 10% and 90% points. Its count includes its share of the bonds, so a formally empty shell has one too.", "Energies are from the Fermi level, and states are counted down to −12 eV, or −17 for Ta 5d. A shell may have gaps between its marks, so its centre is a mean and needn't be a level. Weight in a distant band can pull a mark far out, and the centre too.", "Densities of states are of both spins, and are converged to about 5%, except beside narrow peaks and in dips. Those at the Fermi level are averaged over about 0.1 eV, so beside a steep edge they take in its tail.", "The rest of the states lies in shells that aren't named, such as most elements' outer s, or in no orbital, as between the atoms. Most metals' empty p shells aren't projected on, so their neighbours' counts and shares take in part of that weight.", "These states are calculated without spin–orbit coupling, which would split Ta 5d."], "values": {"filled_shells": {"Ta 5d": {"electrons_per_atom": 3.7, "centre_eV": -3.46, "lower_mark_eV": -5.7, "upper_mark_eV": -1.1}, "Rh 4d": {"electrons_per_atom": 8.3, "centre_eV": -2.84, "lower_mark_eV": -5.3, "upper_mark_eV": -0.8}, "Pd 4d": {"electrons_per_atom": 9.2, "centre_eV": -3.68, "lower_mark_eV": -5.5, "upper_mark_eV": -1.4}}, "states_at_the_fermi_level_per_eV_per_atom": 0.46, "mean_states_per_eV_per_atom_in_ranges_from_the_fermi_level": {"−1.5 to 0 eV": 0.87, "−0.3 to 0 eV": 0.79, "0 to 0.3 eV": 0.27, "0 to 1.5 eV": 0.66}, "shares_at_the_fermi_level_percent": {"Rh 4d": 52, "Pd 4d": 32, "Ta 5d": 9, "the rest": 7}, "states_at_the_fermi_level_per_eV_per_atom_of_its_element": {"Ta 5d": 0.16, "Rh 4d": 0.63, "Pd 4d": 0.39}}, "structure": {"cell": {"a": 3.907, "b": 3.968, "c": 7.635}, "sites": [["Ta", "2q", 0, 0, 0.2442], ["Rh", "1b", 0.5, 0, 0], ["Rh", "1d", 0.5, 0, 0.5], ["Rh", "1e", 0, 0.5, 0], ["Pd", "1g", 0, 0.5, 0.5], ["Pd", "2t", 0.5, 0.5, 0.249]], "relaxed_in": "r²SCAN", "starting_structure": "a calculated one from the Alexandria database"}, "ground_state": {"method": "r²SCAN", "program": "our DFT code", "energy_above_hull_meV_per_atom": 23, "magnetic_order": "none"}, "notes_on_the_results": {"notes": ["Within 1.5 eV of the Fermi level the density of states, per eV and atom and averaged over about 0.1 eV, is highest (1.47) at +1.35 eV. Within 1.5 eV of the Fermi level it is lowest (0.092) at +0.50 eV."]}, "run_times": {"this_property": ["Our DFT code, r²SCAN single point with density of states (8 atoms, 405 k-points, 2,601-point k-mesh for the density of states): 24 s on 16 vCPUs (AMD EPYC)."]}}